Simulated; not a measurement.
{"formula": "ScVO2(SeO3)2", "space_group": "P2_1/c", "property": "refractive index and optical absorption", "method": {"name": "r²SCAN by independent particles, moved to HSE06's gap, without excitons, local fields, phonons or spin–orbit coupling", "program": "dft", "known_error": "In our tests on 54 crystals with direct gaps over 1.2 eV, it missed the refractive index measured below the gap by 3% on average, while Abbe numbers were about a quarter too high, and absorption near the edge was often only half the measured."}, "notes": ["The onsets share the error of HSE06's gap. In our tests on 35 oxides of early transition metals to which it gave over 4 eV, HSE06's gap was always wider than the measured one, mostly an edge of absorption, by 1.0 eV on average.", "Coordinates of k are in the reciprocal axes of the conventional cell.", "The remaining notes are on the crystal's structure and ground state.", "In our tests on thirteen oxides of pentavalent V, the gap in r²SCAN was from 13% narrower than the measured one to 30% wider, and more often wider."], "structure": {"cell": {"a": 9.005, "b": 5.138, "c": 15.037, "beta": 110.46}, "sites": [["Sc", "4e", 0.1927, 0.1954, 0.1105], ["V", "4e", 0.3715, 0.6472, 0.0162], ["Se", "4e", 0.06, 0.1942, 0.3697], ["Se", "4e", 0.3939, 0.7092, 0.8045], ["O", "4e", 0.0023, 0.5219, 0.5997], ["O", "4e", 0.1072, 0.5123, 0.1645], ["O", "4e", 0.1593, 0.0801, 0.4841], ["O", "4e", 0.2959, 0.7268, 0.8839], ["O", "4e", 0.3001, 0.6107, 0.5609], ["O", "4e", 0.3193, 0.0662, 0.2475], ["O", "4e", 0.4167, 0.0972, 0.6266], ["O", "4e", 0.4403, 0.2122, 0.4597]], "relaxed_in": "r²SCAN", "starting_structure": "a measured one from the Crystallography Open Database"}, "values": {"refractive_index_at_long_wavelengths": 2.01, "electronic_permittivity": 4.03, "refractive_index_at_589_nm": 2.07, "refractive_index_at_589_nm_by_polarisation": {"along b": 2.02, "at 8° from c": 2.03, "nearly perpendicular to the bc plane": 2.16}, "birefringence_at_long_wavelengths": 0.125, "birefringence_at_589_nm": 0.144, "abbe_number": 23, "onset_of_direct_absorption_at_1_per_μm_eV": 4.21, "onset_above_band_gap_eV": 0.07, "onset_of_direct_absorption_at_10_per_μm_eV": 4.5, "direct_absorption_at_589_nm_per_μm": 0, "efficiency_of_an_ideal_solar_cell_0.5_μm_thick_by_direct_absorption_percent": 0.0}, "ground_state": {"method": "r²SCAN", "program": "dft", "energy_above_hull_meV_per_atom": 0, "magnetic_order": "none"}, "notes_on_the_results": {"notes": ["Every transition is moved up by 1.11 eV, which makes the least direct gap 4.14 eV, as in HSE06. That is also its band gap.", "The transition across r²SCAN's least direct gap, at the zone-boundary point k = (0.5, 0, 0), is forbidden or nearly so: its Kane energy 2|p|²/m is under 0.01 eV. The first transition at that point whose mean Kane energy is 1 eV or more lies 0.72 eV higher.", "The polarisations' onsets lie close together: their spread, from where one reaches 1 per μm to where all do, is 0.07 eV.", "Up to 11 eV, the mean ε₂, smoothed by 0.1 eV, has peaks of 3.0 at 4.8 eV and 5.0 at 7.3 eV.", "The remaining notes are on the crystal's structure and ground state.", "Another structure of this formula, a measured one (COD 4336279) in space group P2_1/c too but with its atoms arranged differently, lies 7 meV per atom above the crystal."]}, "run_times": {"this_property": ["HSE06 single point with band energies (48 atoms, 8 k-points, bands at 6 k-points): 61 s on 16 vCPUs (AMD EPYC).", "r²SCAN single point with independent-particle optics (48 atoms, 24 k-points, 12-point k-mesh for the optics, 389 bands, k·p interpolation between the k-points): 63 s on 16 vCPUs (AMD EPYC).", "r²SCAN single point with independent-particle optics (48 atoms, 24 k-points, 1 k-point for the optics, 114 empty bands): 34 s on 16 vCPUs (AMD EPYC).", "Together these used 42 vCPU-minutes."]}}